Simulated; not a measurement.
{"formula": "Ca3Si2As4", "space_group": "C2/c", "property": "phonon spectrum", "method": {"name": "harmonic phonons by finite displacements in r²SCAN", "program": "The DFT code for the forces and phonopy 4.13 for the interpolation, with our own scripts for the force constants and sums", "known_error": "In our tests of r²SCAN on insulators without moments, the highest optical frequency at Γ, without any longitudinal shift, was typically 1.3% from the measured one (91 crystals) and the entropy at 298 K 1.2% (62), with nine in ten within about 6 and 4%, but one soft polar mode was 30% too low."}, "notes": ["The force constants are from frozen waves at 6 distinct wavevectors, on a superlattice that is at least 14 Å across.", "The LO–TO splitting is from Born charges and ε∞ found by perturbation theory with r²SCAN.", "The sums over the modes are given whether or not the crystal survives to each temperature, and leave out anharmonicity and thermal expansion.", "An instability between the calculated wavevectors could be missed, as could a weak one to a uniform strain.", "The Debye temperature is that of a Debye spectrum with the same mean frequency, and can lie far from the usual one, which rests on the sound waves.", "The dispersion's lines are in the reciprocal axes of the conventional cell, and run from Γ up to the wave that doubles the primitive cell. A point with * is interpolated, which is least sure for the lowest branches, and can make a real mode imaginary. At ζ = 0 the longitudinal modes have their shift for that direction.", "Wavevectors q are in the reciprocal axes of the conventional cell. After ≡ comes the shortest equivalent one.", "The remaining notes are on the crystal's structure and ground state.", "The gap in r²SCAN is typically 20 to 30% too narrow, by our tests."], "values": {"has_imaginary_modes": false, "highest_frequency_cm-1": 494, "optical_frequencies_at_gamma_cm-1": [73, 84, 90, 92, 99, 107, 108, 114, 116, 121, 121, 124, 128, 132, 135, 136, 141, 143, 150, 150, 156, 156, 159, 165, 167, 168, 173, 179, 180, 188, 190, 192, 195, 198, 204, 204, 206, 210, 210, 246, 268, 302, 309, 367, 368, 376, 380, 408, 413, 492, 493], "frequencies_at_zone_boundary_cm-1": {"q = (1, 0, 0) ≡ (0, 1, 0)": [52, 57, 69, 72, 84, 95, 99, 99, 103, 106, 107, 109, 112, 116, 126, 129, 130, 133, 133, 137, 137, 144, 145, 149, 153, 154, 163, 163, 167, 174, 176, 190, 194, 194, 196, 197, 201, 203, 209, 211, 223, 225, 246, 281, 303, 309, 363, 370, 383, 402, 404, 415, 492, 494], "q = (0, 0, 1/2)": [57, 57, 65, 65, 81, 81, 90, 90, 94, 94, 113, 113, 121, 121, 129, 129, 135, 135, 137, 137, 143, 143, 153, 153, 155, 155, 171, 171, 178, 178, 182, 182, 183, 183, 198, 198, 199, 199, 206, 206, 213, 213, 257, 257, 304, 304, 377, 377, 382, 382, 413, 413, 493, 493], "q = (1/2, 1/2, 0)": [63, 68, 76, 80, 83, 89, 95, 99, 100, 106, 107, 111, 112, 113, 117, 124, 125, 130, 133, 135, 142, 146, 148, 158, 159, 160, 165, 167, 171, 173, 178, 182, 186, 190, 194, 198, 204, 204, 206, 212, 219, 224, 263, 264, 305, 305, 369, 369, 383, 385, 407, 411, 493, 494], "q = (1/2, 1/2, 1/2)": [64, 73, 74, 84, 90, 92, 92, 100, 100, 105, 109, 110, 111, 114, 115, 119, 123, 127, 132, 136, 143, 149, 152, 154, 157, 158, 163, 169, 173, 177, 181, 183, 188, 190, 192, 195, 201, 204, 207, 207, 213, 231, 246, 265, 300, 308, 369, 375, 379, 390, 409, 423, 492, 493], "q = (1, 0, 1/2) ≡ (0, 1, 1/2)": [72, 72, 79, 79, 86, 86, 90, 90, 98, 98, 102, 102, 121, 121, 125, 125, 126, 126, 136, 136, 140, 140, 151, 151, 158, 158, 165, 165, 171, 171, 183, 183, 192, 192, 194, 194, 202, 202, 206, 206, 223, 223, 262, 262, 303, 303, 376, 376, 383, 383, 413, 413, 494, 494]}, "dispersion_cm-1": {"(ζ, 0, 0)": {"ζ = 0": [0, 0, 0, 73, 84, 90, 92, 99, 107, 108, 114, 115, 121, 123, 124, 128, 132, 135, 136, 141, 143, 150, 150, 155, 158, 159, 166, 167, 168, 173, 179, 180, 188, 190, 192, 195, 203, 204, 206, 210, 211, 226, 266, 268, 302, 309, 367, 368, 376, 380, 408, 413, 492, 493], "ζ = 1/2*": [67, 68, 70, 82, 85, 87, 95, 96, 103, 105, 105, 108, 113, 113, 120, 123, 125, 128, 134, 142, 142, 145, 145, 154, 157, 164, 164, 167, 169, 176, 176, 183, 184, 192, 197, 198, 202, 204, 208, 209, 217, 226, 258, 271, 304, 306, 366, 372, 378, 389, 408, 410, 493, 494], "ζ = 1": [52, 57, 69, 72, 84, 95, 99, 99, 103, 106, 107, 109, 112, 116, 126, 129, 130, 133, 133, 137, 137, 144, 145, 149, 153, 154, 163, 163, 167, 174, 176, 190, 194, 194, 196, 197, 201, 203, 209, 211, 223, 225, 246, 281, 303, 309, 363, 370, 383, 402, 404, 415, 492, 494]}, "(0, ζ, 0)": {"ζ = 0": [0, 0, 0, 73, 84, 90, 92, 99, 108, 108, 115, 115, 121, 121, 124, 128, 132, 135, 136, 141, 143, 150, 150, 155, 156, 159, 165, 168, 169, 179, 180, 187, 190, 192, 195, 198, 198, 204, 204, 210, 211, 211, 246, 268, 302, 309, 367, 370, 380, 402, 408, 413, 492, 493], "ζ = 1/2*": [29, 37, 53, 73, 83, 94, 97, 99, 104, 106, 111, 111, 117, 121, 125, 126, 131, 134, 139, 140, 141, 143, 150, 150, 156, 161, 162, 164, 171, 172, 175, 192, 192, 194, 197, 197, 199, 203, 207, 208, 219, 219, 246, 274, 303, 309, 366, 370, 380, 402, 406, 414, 492, 493], "ζ = 1": [52, 57, 69, 72, 84, 95, 99, 99, 103, 106, 107, 109, 112, 116, 126, 129, 130, 133, 133, 137, 137, 144, 145, 149, 153, 154, 163, 163, 167, 174, 176, 190, 194, 194, 196, 197, 201, 203, 209, 211, 223, 225, 246, 281, 303, 309, 363, 370, 383, 402, 404, 415, 492, 494]}, "(0, 0, ζ)": {"ζ = 0": [0, 0, 0, 73, 84, 90, 92, 100, 107, 108, 114, 115, 121, 122, 124, 128, 132, 135, 141, 143, 143, 150, 150, 155, 157, 159, 167, 167, 168, 173, 179, 180, 188, 192, 194, 195, 203, 204, 206, 210, 211, 217, 260, 268, 302, 309, 368, 371, 376, 388, 408, 413, 492, 493], "ζ = 1/4*": [36, 36, 70, 72, 80, 88, 94, 97, 101, 107, 107, 110, 115, 118, 122, 124, 128, 129, 131, 142, 148, 149, 152, 153, 158, 162, 167, 169, 173, 174, 179, 183, 187, 192, 192, 197, 199, 204, 206, 209, 214, 217, 256, 264, 302, 307, 373, 374, 378, 386, 410, 414, 493, 493], "ζ = 1/2": [57, 57, 65, 65, 81, 81, 90, 90, 94, 94, 113, 113, 121, 121, 129, 129, 135, 135, 137, 137, 143, 143, 153, 153, 155, 155, 171, 171, 178, 178, 182, 182, 183, 183, 198, 198, 199, 199, 206, 206, 213, 213, 257, 257, 304, 304, 377, 377, 382, 382, 413, 413, 493, 493]}}, "density_of_states": {"bin_width_cm-1": 25, "percent_of_modes": [0, 1, 4, 11, 13, 13, 13, 12, 10, 1, 3, 0, 4, 0, 3, 5, 4, 0, 0, 4]}, "mean_frequency_cm-1": 194, "mean_frequency_by_element_cm-1": {"Ca": 161, "Si": 330, "As": 151}, "debye_temperature_of_the_mean_frequency_K": 372, "widest_gap_cm-1": 69, "branch_groups": [{"branches": 42, "range_cm-1": [0, 232], "kinetic_energy_percent": {"As": 52, "Ca": 42}}, {"branches": 2, "range_cm-1": [245, 281], "kinetic_energy_percent": {"Si": 59, "As": 34}}, {"branches": 2, "range_cm-1": [300, 309], "kinetic_energy_percent": {"Si": 83, "As": 16}}, {"branches": 6, "range_cm-1": [363, 423], "kinetic_energy_percent": {"Si": 81, "As": 17}}, {"branches": 2, "range_cm-1": [492, 494], "kinetic_energy_percent": {"Si": 98}}], "zero_point_energy_meV_per_atom": 36.1, "vibrational_free_energy_meV_per_atom": {"50 K": 36, "100 K": 32, "200 K": 15, "298 K": -12, "600 K": -139, "1000 K": -365}, "vibrational_entropy_J_per_K_mol_atoms": {"50 K": 2.8, "100 K": 10.0, "200 K": 22.5, "298 K": 31.2, "600 K": 47.9, "1000 K": 60.4}, "isochoric_heat_capacity_J_per_K_mol_atoms": {"50 K": 6.4, "100 K": 14.6, "200 K": 20.8, "298 K": 22.8, "600 K": 24.4, "1000 K": 24.7}, "isochoric_specific_heat_at_298_K_J_per_g_K": 0.432, "mean_on_site_force_constant_N_per_m": {"Ca": 66, "Si": 206, "As": 124}, "rms_displacement_along_one_axis_at_298_K_Å": {"Ca": 0.103, "Si": 0.087, "As": 0.091}, "rms_displacement_along_one_axis_at_0_K_Å": {"Ca": 0.054, "Si": 0.049, "As": 0.043}, "rms_displacement_by_axis_at_298_K_Å": {"Ca": {"a": 0.103, "b": 0.102, "c": 0.104}, "Si": {"a": 0.085, "b": 0.087, "c": 0.089}, "As": {"a": 0.093, "b": 0.087, "c": 0.089}}}, "structure": {"cell": {"a": 8.896, "b": 16.271, "c": 7.102, "beta": 122.57}, "sites": [["Ca", "4e", 0, 0.0595, 0.25], ["Ca", "4e", 0, 0.5639, 0.25], ["Ca", "4e", 0, 0.8166, 0.25], ["Si", "8f", 0.1549, 0.3223, 0.3453], ["As", "8f", 0.2471, 0.1953, 0.2697], ["As", "8f", 0.2495, 0.4379, 0.2496]], "relaxed_in": "r²SCAN", "starting_structure": "a calculated one from the Open Quantum Materials Database"}, "ground_state": {"method": "r²SCAN", "program": "dft", "energy_above_hull_meV_per_atom": 9, "magnetic_order": "none"}, "notes_on_the_results": {"notes": ["The optical frequencies at Γ are without the shift of the longitudinal modes, which takes none above the highest.", "The zone's boundary is listed only where a wave doubles the cell. The softest mode there has 65% of its kinetic energy on As, 21% on Ca and 14% on Si.", "The remaining notes are on the crystal's structure and ground state.", "The crystal lies 9 meV per atom above another structure of this formula, a measured one (COD 1528464) in space group P2_1/c."]}, "run_times": {"this_property": ["r²SCAN single point, 128 runs: from 10 s (18 atoms, 72 k-points) to 52 s (36 atoms, 36 k-points) on 16 vCPUs (AMD EPYC), summing to 62 min.", "r²SCAN DFPT permittivity and Born charges with their ground state (18 atoms, 63 k-points, further k-points of its own for the field's response): 94 s on 16 vCPUs (AMD EPYC).", "phonopy, phonon spectrum and thermal properties from given force constants (18 atoms): 6 s on 4 vCPUs (AMD EPYC).", "phonopy, phonon density of states from given force constants (18 atoms): 3 s on 4 vCPUs (AMD EPYC).", "phonopy, phonon dispersion from given force constants (18 atoms): 2 s on 4 vCPUs (AMD EPYC).", "Together these used 17 vCPU-hours."]}}